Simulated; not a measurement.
{"formula": "CsErSnI6", "space_group": "P312", "property": "refractive index and optical absorption", "method": {"name": "r²SCAN+rVV10 by independent particles, moved to HSE06's gap, without excitons, local fields, phonons or spin–orbit coupling", "program": "our DFT code", "known_error": "We have no test with 4f electrons held in the core, and in our tests on 54 other crystals with direct gaps over 1.2 eV, it missed the refractive index measured below the gap by 3% on average."}, "notes": ["If p, d or f levels of I form a band edge, spin–orbit coupling mixes them, which can shrink the spread between polarisations. The 4f electrons of Er are held in the core, so every transition from or to them is missing, and the real crystal can absorb light below these onsets.", "The onsets share the error of HSE06's gap. In our tests on six semiconductors with 4f electrons in the core, HSE06's gap was narrower than the measured one, mostly an edge of absorption, by 0.35 eV on average and by up to 0.6.", "Coordinates of k are in the reciprocal axes of the conventional cell.", "The remaining notes are on the crystal's structure and ground state.", "Er is calculated as trivalent, with its 4f electrons held in the core, so their moment and levels are left out. Its PAW file is pslibrary's, regenerated with an added f projector that was set by agreement with VASP.", "The gap in r²SCAN+rVV10 is usually too narrow, but the 4f levels that are left out, above all Pr's and Tb's, can really lie inside a wide gap, and make the real one narrower still.", "With spin–orbit coupling a gap in r²SCAN+rVV10 is usually too narrow, so it needn't be nearer the real one than the gap without.", "The ground state's values with spin–orbit coupling are our DFT code's without it, plus the changes that VASP finds in r²SCAN, since our DFT code can't add it with our PAW files that hold 4f electrons in the core."], "caution": "Some of these results are doubtful; see the notes after them.", "values": {"refractive_index_at_long_wavelengths": 2.06, "electronic_permittivity": 4.24, "refractive_index_at_589_nm": 2.18, "refractive_index_at_589_nm_by_polarisation": {"across c": 2.22, "along c": 2.12}, "birefringence_at_long_wavelengths": 0.065, "birefringence_at_589_nm": 0.101, "abbe_number": 11, "onset_of_direct_absorption_at_1_per_μm_eV": 3.51, "onset_above_band_gap_eV": 0.0, "onset_of_direct_absorption_at_10_per_μm_eV": 3.6, "direct_absorption_at_589_nm_per_μm": 0, "efficiency_of_an_ideal_solar_cell_0.5_μm_thick_by_direct_absorption_percent": 1.2}, "structure": {"cell": {"a": 8.024, "c": 7.928}, "sites": [["Cs", "1a", 0, 0, 0], ["Er", "1d", "1/3", "2/3", 0.5], ["Sn", "1f", "2/3", "1/3", 0.5], ["I", "6l", 0.0151, 0.3868, 0.275]], "relaxed_in": "r²SCAN+rVV10", "starting_structure": "a calculated one from the Alexandria database"}, "ground_state": {"method": "r²SCAN+rVV10", "program": "our DFT code", "energy_above_hull_meV_per_atom": 46, "magnetic_order_without_4f_moments": "none"}, "notes_on_the_results": {"notes": ["Every transition is moved up by 0.45 eV, which makes the least direct gap 3.51 eV, as in HSE06. That is also its band gap.", "The transition across r²SCAN+rVV10's least direct gap, at a point near k = (0.66, −0.33, 0.29), is allowed: its Kane energy 2|p|²/m is 2.03 eV, as a mean over polarisations (3.1 across c and 0.00 along c).", "Some polarisation reaches 1 per μm at 3.51 eV, and at 3.72 eV all of them do, a spread of 0.20 eV. By axis, it is first reached at 3.51 eV across c and 3.72 eV along c.", "Up to 11 eV, the mean ε₂, smoothed by 0.1 eV, has peaks of 6.6 at 3.8 eV, 5.8 at 5.1 eV, 4.1 at 6.6 eV and 4.0 at 7.6 eV.", "Spin–orbit coupling, which is left out, narrows the least direct gap by an estimated 0.27 eV, and may move the onsets by as much.", "The remaining notes are on the crystal's structure and ground state.", "The ground state's band edges weren't searched for again with spin–orbit coupling, so its gap with that may be too wide."]}, "run_times": {"this_property": ["Our DFT code, HSE06 single point with band energies (9 atoms, 3×3×3 k-mesh, bands at 6 k-points): 2.7 min on 16 vCPUs (Intel Xeon).", "Our DFT code, r²SCAN+rVV10 single point with independent-particle optics (9 atoms, 4×4×4 k-mesh, 145 bands, k·p interpolation between the k-points): 2.0 min on 4 vCPUs (Intel Xeon).", "Our DFT code, r²SCAN+rVV10 single point with independent-particle optics (9 atoms, 4×4×4 k-mesh, 1 k-point for the optics, 32 empty bands): 73 s on 4 vCPUs (Intel Xeon).", "Together these used 56 vCPU-minutes."]}}